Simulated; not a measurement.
{"formula": "Sr2Al2O5", "space_group": "Ima2", "property": "Raman spectrum", "method": {"name": "harmonic modes at Γ, from force constants, Born charges and Raman tensors by perturbation theory in r²SCAN, with Placzek's formula for a powder's areas at 532 nm and 300 K, off resonance", "program": "The DFT code, with our own scripts for the modes, their symmetries and their areas", "known_error": "In our tests on 40 insulators, half of 110 measured Raman lines were met within 1.4%, and nine in ten within 7%; the line of largest area was the one that is measured strongest in 8 of 10 crystals (whose spectra we took from memory), and no efficiency was set against a measured one."}, "notes": ["Strongest means of largest area. Widths aren't calculated, and a narrow line may stand taller.", "Only a few kinds of bond are examined in naming a mode's motion, so it may also stretch others.", "Stability away from Γ wasn't calculated.", "The remaining notes are on the crystal's structure and ground state.", "The gap in r²SCAN is typically 20 to 30% too narrow, by our tests."], "values": {"lines_allowed_by_symmetry": 51, "strongest_line_cm-1": 503, "strongest_line_percent_of_area": 31, "strongest_line_efficiency_1e-9_per_cm_per_sr": 35, "total_efficiency_1e-9_per_cm_per_sr": 110, "lines": [{"frequency_cm-1": 116, "symmetry": "A1", "area_percent_of_strongest": 51, "kinetic_energy_and_motion": "Sr 46%, O 42%"}, {"frequency_cm-1": 119, "symmetry": "A2", "area_percent_of_strongest": 7, "kinetic_energy_and_motion": "Sr 52%, O 41%"}, {"frequency_cm-1": 124, "symmetry": "B1", "area_percent_of_strongest": 1, "kinetic_energy_and_motion": "Sr 62%, Al 23%, O 15%"}, {"frequency_cm-1": 130, "symmetry": "B1", "area_percent_of_strongest": 2, "kinetic_energy_and_motion": "Al 39%, Sr 38%, O 23%"}, {"frequency_cm-1": 141, "symmetry": "A2", "area_percent_of_strongest": 1, "kinetic_energy_and_motion": "Sr 93%"}, {"frequency_cm-1": 146, "symmetry": "B2", "area_percent_of_strongest": "<1", "kinetic_energy_and_motion": "Sr 98%"}, {"frequency_cm-1": 160, "symmetry": "B1", "area_percent_of_strongest": "<1", "kinetic_energy_and_motion": "Sr 91%"}, {"frequency_cm-1": 161, "symmetry": "B2", "area_percent_of_strongest": "<1", "kinetic_energy_and_motion": "Sr 88%"}, {"frequency_cm-1": 169, "symmetry": "A2", "area_percent_of_strongest": 7, "kinetic_energy_and_motion": "Sr 50%, O 41%"}, {"frequency_cm-1": 173, "symmetry": "A2", "area_percent_of_strongest": "<1", "kinetic_energy_and_motion": "Sr 86%"}, {"frequency_cm-1": 177, "symmetry": "A1", "area_percent_of_strongest": 5, "kinetic_energy_and_motion": "Sr 64%, O 25%"}, {"frequency_cm-1": 197, "symmetry": "A1", "area_percent_of_strongest": 6, "kinetic_energy_and_motion": "Sr 55%, O 40%"}, {"frequency_cm-1": 205, "symmetry": "B2", "area_percent_of_strongest": 2, "kinetic_energy_and_motion": "Al 54%, O 37%"}, {"frequency_cm-1": 231, "symmetry": "B2", "area_percent_of_strongest": "<1", "kinetic_energy_and_motion": "O 47%, Sr 29%, Al 23%"}, {"frequency_cm-1": 239, "symmetry": "B1", "area_percent_of_strongest": "<1", "kinetic_energy_and_motion": "Sr 38%, O 38%, Al 24%"}, {"frequency_cm-1": 249, "symmetry": "A1", "area_percent_of_strongest": 4, "kinetic_energy_and_motion": "Sr 56%, O 30%"}, {"frequency_cm-1": 268, "symmetry": "B2", "area_percent_of_strongest": "<1", "kinetic_energy_and_motion": "O 68%, Al 30%"}, {"frequency_cm-1": 268, "symmetry": "A2", "area_percent_of_strongest": "<1", "kinetic_energy_and_motion": "O 83%"}, {"frequency_cm-1": 274, "symmetry": "B2", "area_percent_of_strongest": 1, "kinetic_energy_and_motion": "Al 46%, O 39%"}, {"frequency_cm-1": 278, "symmetry": "B1", "area_percent_of_strongest": 1, "kinetic_energy_and_motion": "O 83%"}, {"frequency_cm-1": 285, "symmetry": "A1", "area_percent_of_strongest": 5, "kinetic_energy_and_motion": "O 55%, Al 29%, Sr 16%"}, {"frequency_cm-1": 286, "symmetry": "B1", "area_percent_of_strongest": 1, "kinetic_energy_and_motion": "O 97%"}, {"frequency_cm-1": 306, "symmetry": "B1", "area_percent_of_strongest": 1, "kinetic_energy_and_motion": "O 99%; stretches Al–O"}, {"frequency_cm-1": 313, "symmetry": "B1", "area_percent_of_strongest": 3, "kinetic_energy_and_motion": "O 96%"}, {"frequency_cm-1": 322, "symmetry": "A1", "area_percent_of_strongest": 14, "kinetic_energy_and_motion": "O 87%"}, {"frequency_cm-1": 366, "symmetry": "B2", "area_percent_of_strongest": "<1", "kinetic_energy_and_motion": "O 65%, Al 35%"}, {"frequency_cm-1": 367, "symmetry": "A2", "area_percent_of_strongest": "<1", "kinetic_energy_and_motion": "O 98%"}, {"frequency_cm-1": 390, "symmetry": "B2", "area_percent_of_strongest": "<1", "kinetic_energy_and_motion": "O 57%, Al 43%; stretches Al–O"}, {"frequency_cm-1": 392, "symmetry": "A1", "area_percent_of_strongest": 2, "kinetic_energy_and_motion": "O 84%"}, {"frequency_cm-1": 393, "symmetry": "A2", "area_percent_of_strongest": 8, "kinetic_energy_and_motion": "O 64%, Al 36%"}, {"frequency_cm-1": 398, "symmetry": "A1", "area_percent_of_strongest": "<1", "kinetic_energy_and_motion": "Al 58%, O 42%; stretches Al–O"}, {"frequency_cm-1": 402, "symmetry": "B2", "area_percent_of_strongest": "<1", "kinetic_energy_and_motion": "O 85%"}, {"frequency_cm-1": 423, "symmetry": "A2", "area_percent_of_strongest": 3, "kinetic_energy_and_motion": "O 89%"}, {"frequency_cm-1": 427, "symmetry": "A1", "area_percent_of_strongest": 15, "kinetic_energy_and_motion": "O 80%, Al 20%"}, {"frequency_cm-1": 448, "symmetry": "B1", "area_percent_of_strongest": "<1", "kinetic_energy_and_motion": "O 66%, Al 33%"}, {"frequency_cm-1": 450, "symmetry": "B2", "area_percent_of_strongest": "<1", "kinetic_energy_and_motion": "O 81%, Al 18%"}, {"frequency_cm-1": 470, "symmetry": "B1", "area_percent_of_strongest": "<1", "kinetic_energy_and_motion": "Al 78%, O 16%; stretches Al–O"}, {"frequency_cm-1": 491, "symmetry": "A2", "area_percent_of_strongest": "<1", "kinetic_energy_and_motion": "Al 79%, O 17%; stretches Al–O"}, {"frequency_cm-1": 503, "symmetry": "A1", "area_percent_of_strongest": 100, "kinetic_energy_and_motion": "Al 66%, O 33%"}, {"frequency_cm-1": 532, "symmetry": "A1", "area_percent_of_strongest": 2, "kinetic_energy_and_motion": "O 99%; stretches Al–O"}, {"frequency_cm-1": 540, "symmetry": "B1", "area_percent_of_strongest": 2, "kinetic_energy_and_motion": "O 84%, Al 16%"}, {"frequency_cm-1": 542, "symmetry": "A2", "area_percent_of_strongest": 2, "kinetic_energy_and_motion": "O 100%"}, {"frequency_cm-1": 560, "symmetry": "B2", "area_percent_of_strongest": "<1", "kinetic_energy_and_motion": "O 98%; stretches Al–O"}, {"frequency_cm-1": 607, "symmetry": "B2", "area_percent_of_strongest": "<1", "kinetic_energy_and_motion": "Al 83%, O 17%; stretches Al–O"}, {"frequency_cm-1": 613, "symmetry": "A2", "area_percent_of_strongest": 3, "kinetic_energy_and_motion": "O 89%; stretches Al–O"}, {"frequency_cm-1": 669, "symmetry": "B2", "area_percent_of_strongest": "<1", "kinetic_energy_and_motion": "O 84%, Al 16%; stretches Al–O"}, {"frequency_cm-1": 726, "symmetry": "A1", "area_percent_of_strongest": 62, "kinetic_energy_and_motion": "O 81%, Al 19%; stretches Al–O"}, {"frequency_cm-1": 780, "symmetry": "A2", "area_percent_of_strongest": 3, "kinetic_energy_and_motion": "O 63%, Al 37%; stretches Al–O"}, {"frequency_cm-1": 794, "symmetry": "B1", "area_percent_of_strongest": "<1", "kinetic_energy_and_motion": "O 54%, Al 46%; stretches Al–O"}, {"frequency_cm-1": 847, "symmetry": "A1", "area_percent_of_strongest": "<1", "kinetic_energy_and_motion": "O 76%, Al 24%; stretches Al–O"}, {"frequency_cm-1": 879, "symmetry": "B2", "area_percent_of_strongest": "<1", "kinetic_energy_and_motion": "O 88%; stretches Al–O"}], "optical_modes_by_where_symmetry_allows_them": {"Raman": "12A2", "Raman and infrared": "13A1 + 12B1 + 14B2"}, "mean_electronic_permittivity": 3.29}, "structure": {"cell": {"a": 14.867, "b": 5.547, "c": 5.423}, "sites": [["Sr", "8c", 0.1116, 0.0122, 0], ["Al", "4a", 0, 0, 0.4963], ["Al", "4b", 0.25, 0.572, 0.0237], ["O", "4b", 0.25, 0.6739, 0.33], ["O", "8c", 0.0072, 0.7478, 0.2474], ["O", "8c", 0.1414, 0.0489, 0.4858]], "relaxed_in": "r²SCAN", "starting_structure": "a calculated one from the Alexandria database"}, "ground_state": {"method": "r²SCAN", "program": "dft", "energy_above_hull_meV_per_atom": 52, "magnetic_order": "none"}, "notes_on_the_results": {"notes": ["In the vibration at 503 cm⁻¹, with the largest move of an atom taken as 0.1 Å, the first-order changes of length include −0.01 to +0.08 Å for Al–O (1.75 to 1.95 Å long, and changing most at 1.76) and −0.03 to +0.01 Å for Sr–O (2.48 to 2.83 Å long, and changing most at 2.48).", "For the three strongest lines, the sites with at least 15% of the kinetic energy are: Al2 (66%) and O3 (20%) in the A1 line at 503 cm⁻¹; O3 (80%) and Al2 (19%) in the A1 line at 726 cm⁻¹; Sr (46%) and O1 (35%) in the A1 line at 116 cm⁻¹. An element's sites are numbered in the structure's order.", "Polar modes are given at their transverse frequencies, with only the Raman area that is scattered within about 15 cm⁻¹ of those. Their longitudinal and oblique waves scatter at other frequencies, up to 899 cm⁻¹, and are left out of the lines, the total and the shares."]}, "run_times": {"this_property": ["r²SCAN DFPT Γ-point phonons, permittivity and Born charges with their ground state (18 atoms, 36 k-points, further k-points of its own for the field's response): 77 s on 4 vCPUs (AMD EPYC).", "r²SCAN DFPT Raman tensors and χ⁽²⁾ with their ground state (18 atoms, 3×3×3 k-mesh, 5×5×5 k-mesh for the density and further k-points of its own for the field's response): 69 s on 16 vCPUs (AMD EPYC).", "Together these used 24 vCPU-minutes."]}}